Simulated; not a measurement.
{"formula": "YScZn6", "space_group": "P4/mmm", "property": "Bader charges", "method": {"name": "r²SCAN, with Bader's analysis of the density", "program": "our DFT code", "known_error": "In our tests on over 100 crystals, our DFT code's and VASP's mean charges of an element differed by 0.01 e in the median, and by about 0.3 e at most, in perchlorates, where our DFT code's match a calculation with all the electrons."}, "notes": ["Sites are numbered by element in the order of the structure's list, and are given only where an element's atoms differ by 0.05 e or more.", "A Bader charge is not an oxidation state: in a salt it's usually smaller, and in an alloy it also counts how the atoms share the space.", "Our own script averages the atoms' charges, and gives any maximum of the density on a bond between two like atoms of a non-metal or metalloid to those atoms.", "Electrons between the atoms, as in an electride, count as an atom's unless the density has a maximum there."], "structure": {"cell": {"a": 4.556, "c": 6.431}, "sites": [["Y", "1a", 0, 0, 0], ["Sc", "1d", 0.5, 0.5, 0.5], ["Zn", "1b", 0, 0, 0.5], ["Zn", "1c", 0.5, 0.5, 0], ["Zn", "4i", 0, 0.5, 0.2661]], "relaxed_in": "r²SCAN", "starting_structure": "a calculated one from the Open Quantum Materials Database"}, "values": {"mean_charges_e": {"Y": 1.48, "Sc": 1.41, "Zn": -0.48}, "charges_of_unlike_sites_e": {"Zn1": -0.23, "Zn2": -0.26, "Zn3": -0.6}, "mean_basin_volumes_Å3": {"Y": 15.1, "Sc": 11.4, "Zn": 17.8}}, "ground_state": {"method": "r²SCAN", "program": "our DFT code", "energy_above_hull_meV_per_atom": 81, "magnetic_order": "none"}, "run_times": {"this_property": ["Our DFT code, r²SCAN single point with Bader charges (8 atoms, 640 k-points): 14 s on 4 vCPUs (AMD EPYC)."]}}